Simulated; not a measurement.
{"series": "Core levels of the products of the adsorption of the methylaluminium chlorides on bare monoclinic HfO₂(001)", "what_changes": "the number of Cl", "about": "These values are gathered from the members' own records, and the series may have further members that aren't given here. A pair of members is compared in the methods that have both. The methods disagree on it if two put it in opposite orders, each by more than any stated margin, and it's otherwise too close to tell if one is within that margin. Signs are counted likewise. A percentage is null where the mean size is within the margin. Agreement between methods doesn't show that they're right.", "quantities": [{"quantity": "Al 2p3/2 binding energy from the clean face's vacuum level, in eV", "methods_and_checks": ["Plane-wave PAW DFT in VASP 6.6.1, as the difference of total energies with and without a core hole, corrected on a surface for the hole's periodic images. Each functional takes the same structure, which r²SCAN+rVV10 in our DFT code relaxed, mostly from a learned potential's proposal. Each element's binding energies are tied to one measured line, so the functionals' agreement on their size shows little, and it's their changes between members that test them. The runs have a frozen core, and on our test molecules r²SCAN's 2p shifts of Al, Si, P and S were on average 6 to 7% larger than all-electron PySCF's, by up to 0.6 eV, and some metals' were off by as large a share or more. A small shift whose initial- and final-state parts nearly cancel can be off by a larger one. A member with unlike atoms of an element gives the sort that its note names. Unless the quantity names an element, that atom can be of another element from one member to the next, as the one that binds comes first. Outside metals each face has its own zero, its vacuum level, so a change of binding energy between faces includes that of their potentials, and spectra wouldn't show it as it stands. Members can differ in their site and coverage, and their own records have the known errors."], "members": [{"member": "AlMe3", "note": "2p3/2 of Al in C2H6Al, bonded to 2 C, and to 2 O of the surface; its sort is unchecked against measurements", "r²SCAN": 78.83, "HSE06": 78.78, "PBEsol": 78.73}, {"member": "AlCl3", "note": "2p3/2 of Al in AlCl2, bonded to 2 Cl, and to 2 O of the surface; its sort is unchecked against measurements", "r²SCAN": 79.46, "HSE06": 79.41, "PBEsol": 79.3}], "agreement": {"margin": 0.1, "all methods": {"on_each_member's_sign": {"agree": 2, "disagree": 0}, "on_each_pair's_order": {"agree": 1, "disagree": 0}}, "HSE06 against r²SCAN": {"on_each_member's_sign": {"agree": 2, "disagree": 0}, "on_each_pair's_order": {"agree": 1, "disagree": 0}, "mean_difference": -0.05, "mean_absolute_difference_as_percent_of_the_mean_size": 0.1, "mean_absolute_difference_in_changes_between_members_as_percent_of_their_mean_size": 0.0}, "PBEsol against r²SCAN": {"on_each_member's_sign": {"agree": 2, "disagree": 0}, "on_each_pair's_order": {"agree": 1, "disagree": 0}, "mean_difference": -0.13, "mean_absolute_difference_as_percent_of_the_mean_size": 0.2, "mean_absolute_difference_in_changes_between_members_as_percent_of_their_mean_size": 9.5}}}, {"quantity": "shift of the named atom's line from the free molecule's, in eV", "methods_and_checks": ["Plane-wave PAW DFT in VASP 6.6.1, as the difference of total energies with and without a core hole, corrected on a surface for the hole's periodic images. Each functional takes the same structure, which r²SCAN+rVV10 in our DFT code relaxed, mostly from a learned potential's proposal. Each element's binding energies are tied to one measured line, so the functionals' agreement on their size shows little, and it's their changes between members that test them. The runs have a frozen core, and on our test molecules r²SCAN's 2p shifts of Al, Si, P and S were on average 6 to 7% larger than all-electron PySCF's, by up to 0.6 eV, and some metals' were off by as large a share or more. A small shift whose initial- and final-state parts nearly cancel can be off by a larger one. A member with unlike atoms of an element gives the sort that its note names. Unless the quantity names an element, that atom can be of another element from one member to the next, as the one that binds comes first. Outside metals each face has its own zero, its vacuum level, so a change of binding energy between faces includes that of their potentials, and spectra wouldn't show it as it stands. Members can differ in their site and coverage, and their own records have the known errors."], "members": [{"member": "AlMe3", "note": "2p3/2 of Al in C2H6Al, bonded to 2 C, and to 2 O of the surface; counted from free AlMe3's Al bonded to 3 C; its sort is unchecked against measurements", "r²SCAN": -0.51, "HSE06": -0.52, "PBEsol": -0.59}, {"member": "AlCl3", "note": "2p3/2 of Al in AlCl2, bonded to 2 Cl, and to 2 O of the surface; counted from free AlCl3's Al bonded to 3 Cl; its sort is unchecked against measurements", "r²SCAN": -3.18, "HSE06": -3.23, "PBEsol": -3.11}], "agreement": {"margin": 0.1, "all methods": {"on_each_member's_sign": {"agree": 2, "disagree": 0}, "on_each_pair's_order": {"agree": 1, "disagree": 0}}, "HSE06 against r²SCAN": {"on_each_member's_sign": {"agree": 2, "disagree": 0}, "on_each_pair's_order": {"agree": 1, "disagree": 0}, "mean_difference": -0.03, "mean_absolute_difference_as_percent_of_the_mean_size": 1.6, "mean_absolute_difference_in_changes_between_members_as_percent_of_their_mean_size": 1.5}, "PBEsol against r²SCAN": {"on_each_member's_sign": {"agree": 2, "disagree": 0}, "on_each_pair's_order": {"agree": 1, "disagree": 0}, "mean_difference": -0.005, "mean_absolute_difference_as_percent_of_the_mean_size": 4.1, "mean_absolute_difference_in_changes_between_members_as_percent_of_their_mean_size": 5.6}}}, {"quantity": "shift from the substrate's own line, of a surface atom that the species has changed, in eV", "methods_and_checks": ["Plane-wave PAW DFT in VASP 6.6.1, as the difference of total energies with and without a core hole, corrected on a surface for the hole's periodic images. Each functional takes the same structure, which r²SCAN+rVV10 in our DFT code relaxed, mostly from a learned potential's proposal. Each element's binding energies are tied to one measured line, so the functionals' agreement on their size shows little, and it's their changes between members that test them. The runs have a frozen core, and on our test molecules r²SCAN's 2p shifts of Al, Si, P and S were on average 6 to 7% larger than all-electron PySCF's, by up to 0.6 eV, and some metals' were off by as large a share or more. A small shift whose initial- and final-state parts nearly cancel can be off by a larger one. A member with unlike atoms of an element gives the sort that its note names. Unless the quantity names an element, that atom can be of another element from one member to the next, as the one that binds comes first. Outside metals each face has its own zero, its vacuum level, so a change of binding energy between faces includes that of their potentials, and spectra wouldn't show it as it stands. Members can differ in their site and coverage, and their own records have the known errors."], "members": [{"member": "AlMe3", "note": "4f7/2 of surface Hf bonded to 4 O, and to C of the species; its sort is unchecked against measurements", "r²SCAN": -0.36, "HSE06": -0.38, "PBEsol": -0.29}, {"member": "AlCl3", "note": "4f7/2 of surface Hf bonded to 5 O, and to Cl of the species; its sort is unchecked against measurements", "r²SCAN": 0.1, "HSE06": 0.1, "PBEsol": 0.1}], "agreement": {"margin": 0.1, "all methods": {"on_each_member's_sign": {"agree": 1, "disagree": 0, "too_close_to_tell": 1}, "on_each_pair's_order": {"agree": 1, "disagree": 0}}, "HSE06 against r²SCAN": {"on_each_member's_sign": {"agree": 1, "disagree": 0, "too_close_to_tell": 1}, "on_each_pair's_order": {"agree": 1, "disagree": 0}, "mean_difference": -0.01, "mean_absolute_difference_as_percent_of_the_mean_size": 4.3, "mean_absolute_difference_in_changes_between_members_as_percent_of_their_mean_size": 4.3}, "PBEsol against r²SCAN": {"on_each_member's_sign": {"agree": 1, "disagree": 0, "too_close_to_tell": 1}, "on_each_pair's_order": {"agree": 1, "disagree": 0}, "mean_difference": 0.035, "mean_absolute_difference_as_percent_of_the_mean_size": 15.2, "mean_absolute_difference_in_changes_between_members_as_percent_of_their_mean_size": 15.2}}}]}